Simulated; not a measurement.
{"formula": "PtAu2Zn3", "space_group": "C2/c", "property": "Bader charges", "method": {"name": "r²SCAN, with Bader's analysis of the density", "program": "our DFT code", "known_error": "In our tests on over 100 crystals, our DFT code's and VASP's mean charges of an element differed by 0.01 e in the median, and by about 0.3 e at most, in perchlorates, where our DFT code's match a calculation with all the electrons."}, "notes": ["A Bader charge is not an oxidation state: in a salt it's usually smaller, and in an alloy it also counts how the atoms share the space.", "Our own script averages the atoms' charges, and gives any maximum of the density on a bond between two like atoms of a non-metal or metalloid to those atoms.", "Electrons between the atoms, as in an electride, count as an atom's unless the density has a maximum there.", "The values leave out spin–orbit coupling."], "values": {"mean_charges_e": {"Pt": -0.76, "Au": -0.5, "Zn": 0.59}, "mean_basin_volumes_Å3": {"Pt": 19.2, "Au": 19.2, "Zn": 11.3}}, "structure": {"cell": {"a": 13.826, "b": 5.33, "c": 5.013, "beta": 97.34}, "sites": [["Pt", "4e", 0, 0.141, 0.25], ["Au", "8f", 0.1707, 0.3779, 0.0983], ["Zn", "4e", 0, 0.6381, 0.25], ["Zn", "8f", 0.1571, 0.1176, 0.5881]], "relaxed_in": "r²SCAN", "starting_structure": "a calculated one from the Alexandria database"}, "ground_state": {"method": "r²SCAN", "program": "our DFT code", "energy_above_hull_meV_per_atom": 50, "magnetic_order": "none"}, "run_times": {"this_property": ["Our DFT code, r²SCAN single point with Bader charges (12 atoms, 480 k-points): 31 s on 16 vCPUs (Intel Xeon)."]}}